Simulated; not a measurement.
{"property": "capture of carriers at a defect's level", "host": "rutile SnO₂", "formula": "SnO2", "space_group": "P4_2/mnm", "defect": "P on a site of O", "symbol": "P_O", "level": "(+4/+3)", "series": ["Capture at the levels of P_O in rutile SnO₂", "Capture at the (+4/+3) level of P_O in rutile SnO₂, alone and with a neighbouring defect", "Capture at the (+4/+3) level of defects on a site of O in rutile SnO₂", "Capture at the (+4/+3) level of P on an anion's site, in several hosts"], "method": "Every value is calculated by DFT, and not measured, in our plane-wave PAW DFT code. Each is under its method's name: the screened hybrid HSE06; DD-r²SCAN, which is r²SCAN with a share of 1/ε∞ = 0.243 of unscreened exact exchange; the middle-range hybrid HISS; or plain r²SCAN, whose gap is too narrow. The cell has 120 sites, on r²SCAN's lattice, with one mean-value k-point and smooth cutoffs centred on 510 eV (HSE06 and HISS) and 540 eV (DD-r²SCAN and r²SCAN). Each charge's start came from a search of many sites, shapes and spins in r²SCAN and HSE06. HSE06 relaxed those starts. To find two states that a downhill path joins, one charge's structure is then given the other charge and relaxed. Each method relaxed both states at those spins, and followed each along the line through the minima, with closed shells kept unpolarised. Lower electronic states were searched for at both minima's structures, and not at the other points. The points take a looser SCF tolerance than the default, which moved a test's energy by under 0.2 meV. Where the carrier leaves its orbital on the defect, the difference of the two curves is extended as a straight line. Levels have Kumagai and Oba's correction (Phys. Rev. B 89, 195205), and count from that method's own band edges. The ions beyond the cell are added, as a second vibration that a point charge displaces, to the relaxation energies, Huang–Rhys factors, light, barriers and cross-sections. Cross-sections follow Alkauskas, Yan and Van de Walle (Phys. Rev. B 90, 075202), on each method's anharmonic curves. All take HSE06's electron–phonon coupling with the bands within 26 meV of the edge, uncorrected for the cell's charge, and a point charge's Sommerfeld factor at HSE06's harmonic mean mass. That analysis is by our own code. There is no spin–orbit coupling, dispersion term, vibrational entropy or narrowing of the gap by vibrations.", "lab_check": {"result": "This kind missed most of the marks that were set before it was compared with measurements. Only its levels passed. The figures are HSE06's, mostly for Si, Ge and GaN, and no gate oxide or silicon nitride was checked.", "levels": "Passed in HSE06 and DD-r²SCAN, and missed in the other two. 55 of 57 were found, and missed by 0.13 eV on average (10% of the gap), and by up to 0.67. DD-r²SCAN's missed by 0.13, HISS's by 0.18 and r²SCAN's by 0.28. Differences within a host missed by 0.14 eV, which is 90% of their mean size, though those over 0.2 eV had the right sign in 93% of pairs. The only three in oxides (Ga₂O₃ and ZnO) were all about 0.4 eV too shallow (34 to 71% of their depth). HSE06's gaps of GaN and AlN are 8% too narrow, and the other hybrids' 5 to 16% too wide. Oxides' gaps may be further off.", "relaxation_energies": "Missed. 20 were too large by 0.17 eV on average (53% of the measured mean), as an offset and not a factor, and the other hybrids' were larger still. In GaN about 0.07 eV of that comes from how the measured ones are defined. Changes within a host were good to 28%, and those over 0.1 eV had the right sign in 96% of pairs. Ten phonon energies were 37% too low, largely as they leave out the ions beyond the cell.", "light": "Missed. All 16 energies were too low, by 0.45 eV on average (17%; DD-r²SCAN's missed by 12% and HISS's by 11%) and by up to 1.3 in ZnO, though changes over 0.2 eV within a host all had the right sign. Ten widths in GaN were within 11% on average, but their order was unreliable.", "cross_sections": "Missed badly. 30 of 44 got a value. The 16 that release under three times their relaxation energy were off by a median factor of 10, and by up to 10⁵. The other 14 were off by a median factor of about 6,000, and by up to 10¹⁰ or more, nearly all too low, as were all 7 at attractive centres.", "barriers": "Missed. The cross-sections' own had a value for only 11, which missed by 0.02 eV on average, or as much as their size. Of the 16 classical barriers on the curves, 8 were under 0.1 eV, and the rest were 0.12 to 2.3 eV. So a high barrier or a small cross-section here doesn't show that the real capture is slow."}, "known_error": "A random sample, of 69 levels of 25 defects, was repeated in HSE06 in a cell about twice as large, at one k-point. In gaps over 2 eV the levels moved by 0.3% of the gap on average, the relaxation energies by 1.5% of their mean and the barriers by 5% of theirs. In narrower gaps those were 1.3%, 7% and 27%, the last mostly in a few cases. Cross-sections typically moved under twofold, but at worst by over 10⁵ (in Ge). By the later, fuller set of those repeats, about one in nine distances between the minima, and one in seven Huang–Rhys factors, moved by 10% or more. Searching 26 crossings in all coordinates changed their barriers by about 20% of their mean, and lowered 5 by over 0.1 eV. In a small cell, VASP's HSE06 repeated 172 sums of the two relaxation energies to 0.3% of their mean in the wider gaps, and to 0.5% in the narrower. In one more it ended in another electronic state, and was 55% higher. A barrier that rests on an extended curve is rough. Searching 47 defects again, with three times the random moves, found a state that was over 0.1 eV lower at 5 of their 154 stable charges (3%), all in oxides.", "definitions": "Q is the mass-weighted distance along the straight line from the higher charge's minimum (x = 0) to the lower's (x = 1). A charge's relaxation energy is its energy at the other's structure above its own minimum. Its phonon energy is from the cell's curvature along Q about that minimum, and its Huang–Rhys factor counts the phonons in its relaxation. A barrier on the curves is the least classical energy at which the two states meet, with the carrier at its band's edge. Tunnelling or a crossing off the line can make a real activation energy far lower, and a repulsive centre's field adds to it. Marcus's is (released − λ)²/4λ, for the mean relaxation energy λ, where the two are within twofold. A capture is inverted if it releases more than the final charge's relaxation energy. Light's energies are vertical ones, between the level and that band's edge. They're given where they lie in the gap and both charges keep the carrier on the defect, and don't show that it glows. A width is at half height, for a Gaussian. It takes one vibration along the line for all those in the cell, and so is narrower than they would give wherever soft and stiff ones both take part. A cross-section is for direct capture by many phonons alone, into one final structure, and is the coefficient over √(3kT/m), with the density-of-states mass. It leaves out capture through excited or hydrogen-like states, other vibrations, Auger capture and light, so a real one can be far larger. The carrier is taken to be in its band, though many oxides trap holes by themselves. A host's atom between the sites, with an empty site beside it, has sometimes just swung aside by about 1 Å, with its bonds whole. A small v is a vacancy.", "notes_with_values_in_HSE06_unless_they_name_another_method": ["Some of these results are doubtful; see the notes after them."], "band_gap_eV": {"HSE06": 2.86, "DD-r²SCAN": 3.99, "HISS": 4.05, "r²SCAN": 1.78}, "level_above_valence_band_eV": {"HSE06": 2.45, "DD-r²SCAN": 3.15, "HISS": 3.22}, "distance_between_the_minima_u½Å": {"HSE06": 1.54, "DD-r²SCAN": 1.87, "HISS": 2.01}, "longest_move_of_an_atom_Å": {"HSE06": 0.09, "DD-r²SCAN": 0.11, "HISS": 0.12}, "part_of_each_relaxation_energy_from_ions_beyond_the_cell_eV": 0.28, "states": [{"charge": 4, "net_spin_μB": 1, "structure_in_HSE06": "One Sn lies between the sites, with 3 O at 1.97 to 2.23 Å. One P lies between the sites, with 4 O at 1.53 to 1.59 Å. A 3-fold site of O is empty, 1.38 Å from the Sn and 3.40 Å from the P. A 6-fold site of Sn is empty, 1.35 Å from the Sn and 1.76 Å from the P. The two empty sites are 2.07 Å apart. Those two atoms are 3.09 Å apart.", "relaxation_energy_eV": {"HSE06": 0.55, "DD-r²SCAN": 0.73, "HISS": 0.82}, "phonon_energy_meV": {"HSE06": 29, "DD-r²SCAN": 33, "HISS": 33}, "Huang_Rhys_factor": {"HSE06": 13.0, "DD-r²SCAN": 17.0, "HISS": 20.0}}, {"charge": 3, "net_spin_μB": 0, "structure_in_HSE06": "One Sn lies between the sites, with 3 O at 1.98 to 2.30 Å. One P lies between the sites, with 4 O at 1.52 to 1.59 Å. A 3-fold site of O is empty, 1.36 Å from the Sn and 3.43 Å from the P. The two empty sites are 2.07 Å apart. Those two atoms are 3.12 Å apart.", "relaxation_is_a_rough_one_from_an_extended_curve_in": "HSE06, DD-r²SCAN and HISS", "relaxation_energy_eV": {"HSE06": 0.39, "DD-r²SCAN": 0.56, "HISS": 0.68}, "phonon_energy_meV": {"HSE06": 23, "DD-r²SCAN": 29, "HISS": 32}, "Huang_Rhys_factor": {"HSE06": 8.2, "DD-r²SCAN": 13.0, "HISS": 16.0}}], "electron_capture": {"reaction": "P_O(+4) + e⁻ → P_O(+3)", "centre": "attractive", "energy_released_eV": {"HSE06": 0.41, "DD-r²SCAN": 0.84, "HISS": 0.83}, "barrier_rests_on_an_extended_curve_in": "HSE06, DD-r²SCAN and HISS", "barrier_on_the_curves_eV": {"HSE06": 0.0, "DD-r²SCAN": 0.04, "HISS": 0.01}, "Marcus's_barrier_eV": {"HSE06": 0.0, "DD-r²SCAN": 0.01, "HISS": 0.0}, "absorbed_light_that_frees_the_carrier_eV": {"HSE06": 0.96, "DD-r²SCAN": 1.57, "HISS": 1.65}, "doubts_on_the_cross_section": "A value over 1.9e-13 cm² passes what s-wave scattering allows at 300 K, so it only shows that the capture is very fast.", "direct_multiphonon_cross_section_at_300_K_cm²": {"HSE06": 3.3e-12, "DD-r²SCAN": 1.6e-12, "HISS": 3.6e-12}, "its_range_among_the_hybrids_in_decades": 0.4, "in_HSE06": {"coupling_eV_per_u½Å": 0.18, "coupling_taken_at": "P_O(+3)", "Sommerfeld_factor_at_300_K": 28.0, "coefficient_at_300_K_cm³_per_s": 8.1e-05, "cross_section_cm²": {"150 K": 6.7e-12, "450 K": 2.1e-12}, "its_activation_energy_near_300_K_eV": -0.03}}, "hole_capture": {"reaction": "P_O(+3) + h⁺ → P_O(+4)", "centre": "repulsive", "energy_released_eV": {"HSE06": 2.45, "DD-r²SCAN": 3.15, "HISS": 3.22}, "Marcus's_barrier_eV": {"HSE06": 2.1, "DD-r²SCAN": 2.43, "HISS": 2.02}, "emitted_light_eV": {"HSE06": 1.9, "DD-r²SCAN": 2.41, "HISS": 2.4}, "its_width_at_0_K_eV": {"HSE06": 0.44, "DD-r²SCAN": 0.46, "HISS": 0.48}, "doubts_on_the_cross_section": "In HSE06 the capture releases over three times its relaxation energy, where one vibration gives far too little, and other routes usually take over. A point charge overstates the repulsion of so heavy or weakly screened a carrier.", "direct_multiphonon_cross_section_at_300_K_cm²": {"HSE06": "under 1e-24", "DD-r²SCAN": "under 1e-24", "HISS": "under 1e-24"}, "in_HSE06": {"coupling_eV_per_u½Å": 0.01, "coupling_taken_at": "P_O(+3)", "Sommerfeld_factor_at_300_K": 1e-08}}, "agreement_between_methods": {"the_level_lies": {"in the gap's upper half": "HSE06, DD-r²SCAN and HISS"}, "the_lower_barrier_on_the_curves_is": {"the electron's": "HSE06, DD-r²SCAN and HISS"}, "the_electron's_capture_is": {"inverted": "HSE06, DD-r²SCAN and HISS"}, "the_hole's_capture_is": {"inverted": "HSE06, DD-r²SCAN and HISS"}, "range_of_λ_among_the_hybrids_as_percent_of_its_mean": 45}, "atoms_in_HSE06": {"orbital_that_takes_the_carrier": "By Löwdin's projections at x = 0.5 and one k-point, which can make like atoms differ, it has 30% on Sn2 (mostly s), 8% on Sn1 (mostly s) and 5% on O9 (mostly p), and 23% on the half of the atoms that is furthest from the defect.", "bonds_and_near_distances_that_change_most_Å_from_+4_to_+3": ["Sn2–O9 2.114 → 2.196", "Sn2–O8 2.113 → 2.193", "O7–Sn1 2.229 → 2.302", "O10–Sn2 2.049 → 2.102", "Sn4–O2 2.320 → 2.372", "Sn5–O9 2.063 → 2.014"], "columns": "atom | place at x = 0, in Å from the defect's middle | move to x = 1, in Å | moments at x = 0 and 1, in μB | Bader charges likewise", "nearest_atoms": ["P1 | 1.83 -0.63 0.55 | 0.01 0.00 0.04 | 0.01 0.00 | 3.85 3.85", "Sn1 | -1.13 0.16 0.11 | 0.00 0.01 -0.02 | 0.09 0.00 | 1.54 1.51", "O1 | 1.23 -1.20 -0.73 | 0.01 -0.03 0.07 | 0.03 0.00 | -1.52 -1.52", "O2 | 1.74 0.90 0.50 | 0.01 -0.01 0.03 | 0.00 0.00 | -1.52 -1.53", "O3 | 1.20 -1.13 1.86 | 0.02 0.00 0.05 | 0.00 0.00 | -1.51 -1.51", "O4 | 3.23 -1.37 0.57 | 0.02 0.01 0.04 | 0.00 0.00 | -1.51 -1.51", "O5 | -1.40 -1.76 0.45 | 0.00 0.01 -0.01 | 0.01 0.00 | -1.29 -1.29", "O6 | -0.90 0.74 2.06 | 0.00 -0.01 0.01 | 0.02 0.00 | -1.29 -1.29", "Sn2 | 0.04 -0.18 -2.83 | -0.02 0.02 0.02 | 0.35 0.00 | 2.03 1.69", "O7 | -3.09 1.17 0.45 | -0.07 0.03 0.04 | 0.03 0.00 | -1.31 -1.31", "Sn3 | -2.41 2.42 -1.17 | 0.02 -0.03 0.01 | 0.02 0.00 | 2.48 2.44", "O8 | 1.60 1.24 -2.69 | 0.07 0.04 -0.02 | 0.08 0.00 | -1.28 -1.29", "O9 | -1.34 -1.77 -2.70 | -0.05 -0.07 -0.03 | 0.08 0.00 | -1.29 -1.30", "Sn4 | 2.58 2.24 -1.20 | 0.02 0.02 -0.02 | 0.01 0.00 | 2.63 2.61", "O10 | 1.02 -1.14 -4.36 | 0.00 0.00 -0.02 | 0.02 0.00 | -1.30 -1.30", "Sn5 | -2.23 -2.65 -4.34 | -0.02 -0.02 -0.01 | 0.01 0.00 | 2.64 2.63"]}, "curves_in_HSE06": {"columns": "x | Q in u½Å | the cell's energy in eV above its own minimum, of P_O(+4) | of P_O(+3). Brackets mark a point that the curve leaves out, as one charge's electrons are changing their state there or before it, and a dash one that wasn't obtained.", "points": ["-3.65 | -5.61 | 2.619 | –", "-3.05 | -4.68 | 1.602 | –", "-2.02 | -3.10 | 0.547 | (0.713)", "-0.74 | -1.13 | 0.098 | (0.216)", "0.00 | 0.00 | 0.000 | (0.092)", "0.25 | 0.38 | 0.016 | 0.058", "0.50 | 0.77 | 0.065 | 0.029", "0.75 | 1.15 | 0.150 | 0.008", "1.00 | 1.54 | 0.271 | 0.000", "2.07 | 3.19 | 1.207 | 0.231", "2.67 | 4.11 | 2.020 | 0.623", "3.41 | 5.25 | 3.301 | 1.407", "4.20 | 6.45 | 4.977 | 2.602"]}, "host_crystal": {"primitive_cell_Å": ["0.0000 0.0000 3.2007", "4.7596 0.0000 0.0000", "0.0000 4.7596 0.0000"], "supercell_matrix": [[-2, 2, -1], [2, -1, -2], [-2, -2, 1]], "nearest_image_Å": 12.4, "means_over_directions_in_r²SCAN": {"optical_permittivity": 4.12, "static_permittivity": 11.2, "mean_longitudinal_optical_phonon_meV": 79}, "masses_of_one_band_and_valley_in_HSE06": {"electron": {"density_of_states": 0.23, "harmonic_mean": 0.23}, "hole": {"density_of_states": 1.4, "harmonic_mean": 1.4}}}, "notes_on_the_results": {"notes_with_values_in_HSE06_unless_they_name_another_method": ["In P_O(+4), P has left its site.", "P_O(+4) is never the lowest charge (a negative U), by at least 0.20 eV: +5 and +3 are equal at 2.65 eV from the valence band's edge.", "In P_O(+3), P has left its site.", "The search for starts, in HSE06 or r²SCAN, met a state a little under its own lowest P_O(+3), at this charge or another, in which the host had rearranged further or another defect had formed. That state wasn't taken as a start.", "In HSE06, DD-r²SCAN and HISS the charge correction of P_O(+4) is large or fits poorly, so the level is less sure.", "In r²SCAN a carrier spread over the cell on relaxing, so there are no values."]}, "run_times": ["HSE06 relaxation and search for lower electronic states in our DFT code, 3 runs (120 atoms): 21 to 26 s each on one H100.", "HSE06 in our DFT code: both charges' relaxations, the points of both curves, and the searches for lower electronic states (120 atoms): 189 s on one H100.", "HSE06 relaxation of the perfect supercell, and band edges in the primitive cell, in our DFT code (120 atoms): 16 s on one H200.", "HSE06 electron–phonon couplings with the band edges in our DFT code (120 atoms): 98 s on one H100.", "DD-r²SCAN in our DFT code: both charges' relaxations, the points of both curves, and the searches for lower electronic states (120 atoms): 194 s on one H100.", "DD-r²SCAN relaxation of the perfect supercell, and band edges in the primitive cell, in our DFT code (120 atoms): 12 s on one H200.", "HISS in our DFT code: both charges' relaxations, the points of both curves, and the searches for lower electronic states (120 atoms): 197 s on one H100.", "HISS relaxation of the perfect supercell, and band edges in the primitive cell, in our DFT code (120 atoms): 22 s on one H200.", "r²SCAN in our DFT code: both charges' relaxations, the points of both curves, and the searches for lower electronic states (120 atoms): 565 s on 32 vCPUs (AMD EPYC 9755).", "r²SCAN relaxation of the perfect supercell, and band edges in the primitive cell, in our DFT code (120 atoms): 14 s on 32 vCPUs (Intel Xeon)."]}